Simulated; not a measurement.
{"material": "amorphous SiO₂/largely crystalline HfO₂ with an oxide layer of 50% Ga and 50% V", "family": "dipole layers between amorphous silica and largely crystalline hafnia", "design": {"dopant": "V", "codopant": "Ga", "share": 50}, "added_cations_1e14_per_cm2": {"Ga": 3.63, "V": 3.63}, "method": "Learned potentials made this structure. NEP89 quenched the two films, and PET-MAD relaxed them, and then, with every mass set to 25 u, melted the middle of the stack at 5000 K, held it at 3200 K for 4.5 ps, cooled it to 1400 K in 9 ps and then to 100 K, and relaxed it. r²SCAN at 500 eV (PAW, Γ point, dipole correction) then relaxed it for up to 12 steps, towards 0.12 eV/Å. Atoms tagged 0 stayed where the potentials put them, and those tagged 2 moved as one body. The undoped stacks' and crystalline oxides' values were calculated beforehand in the DFT code, with the same PAW files. A threshold shift is the vacuum step of a blank, which is the same stack with a layer of HfO₂, less this stack's.", "check_against_measurements": "This method missed its check: for six elements, differences between mean shifts were 0.32 V off, where 0.25 was allowed and predicting no change gives 0.44. That supports a large change's direction, and not its size. The other quantities are unchecked. No measured shift was compared for Ga. No measured shift was compared for V.", "limits": "There is no silicon channel, gate metal or fixed charge, and the layer was put at the interface by hand. The potentials have no explicit long-range electrostatics. PET-MAD's energies favour large dipoles more than r²SCAN's do, so it probably exaggerates differences between layers. The slab's free faces can set its gap. The melt's height is fixed by an assumed volume for each oxide, which the added thickness mostly repeats.", "note": "This is one small glass. Its step scatters from glass to glass by 0.6 to 1.2 V, depending on the layer, so only the mean of many is a prediction. A state's shares are as the DFT code divides it among the atoms, and another division would give other shares.", "zero_of_the_shifts": "The blank only adds HfO₂ to HfO₂, which should shift nothing, yet its vacuum step lies 0.26 ± 0.05 V from that of the stack with no layer, for an unknown cause. So the zero of these shifts is unsure by about that much, and those from the blank were mostly more negative than the measured ones. This layer's mean shift is negative from the blank and positive from the stack with no layer, so the calculation doesn't show which way it moves a threshold.", "threshold_shift_of_all_cells_V": {"mean": -0.063, "standard_error": 0.073, "cells": 124, "mean_from_the_stack_with_no_layer": 0.216}, "r2SCAN": {"vacuum_step_hafnia_less_silica_eV": -0.843, "slab_gap_eV": 2.206, "highest_filled_state_shares": {"O": 0.95, "Si": 0.0, "Hf": 0.05, "V": 0.0, "Ga": 0.0}, "lowest_empty_state_shares": {"O": 0.29, "Si": 0.01, "Hf": 0.01, "V": 0.69, "Ga": 0.01}, "threshold_shift_V": -0.706, "largest_force_left_eV_per_angstrom": 0.118, "dopants": {"Ga": {"effective_coordination_number": 4.46, "oxygen_bond_angstrom": 1.888, "share_of_its_oxygens_on_Si": 0.17, "share_of_its_oxygens_on_Hf": 0.61}, "V": {"effective_coordination_number": 3.81, "oxygen_bond_angstrom": 1.709, "share_of_its_oxygens_on_Si": 0.2, "share_of_its_oxygens_on_Hf": 0.47}}, "Si_O_Si_bridges": 45, "oxygens_on_one_Si": 6, "O_O_bonds": 0}, "structure_from_the_learned_potentials": {"cell_angstrom": [10.5, 10.5, 29.0], "elements": "O O Si O O O O O O O Si O O O Si Si O O Si Si O O Si Si O O Si O Si Si O Si Si Si Si Si O Si Si O Si O Si O O O O O Si O O O O O O Si O O O O O O O Si O O Si O O O O O Hf O O Hf O O O O O Hf Hf Hf O Hf O O O O Hf O O O Hf O O Hf Hf O O O O O O O Hf O O O Hf Hf Hf O O O O O O O O Hf O O O Hf Hf Hf O Hf O Hf O O Hf O O O O Hf Hf Hf O O O V O O O O O O O V Ga Ga O O V O O O Ga V Ga O O O", "tags": "010111010010110100001001011111000111000000000101000011110111110111111000211212212211112222212211112211211212211121122121221121121222211211221221111111111111111111111111", "positions_angstrom": [[8.918, 8.432, 8.196], [3.331, 0.052, 12.084], [9.775, 1.052, 6.962], [7.881, 10.267, 9.869], [9.597, 8.617, 10.87], [5.596, 0.734, 10.879], [4.837, 8.443, 7.794], [9.746, 5.976, 13.418], [6.283, 1.078, 8.409], [0.777, 1.049, 6.374], [6.501, 7.943, 11.737], [5.702, 6.305, 5.365], [0.856, 10.405, 10.596], [4.852, 6.611, 9.769], [7.134, 6.383, 6.237], [10.301, 9.802, 11.692], [3.78, 4.45, 5.11], [2.109, 9.531, 5.25], [1.842, 8.138, 6.091], [5.511, 2.351, 7.764], [7.435, 8.648, 12.888], [2.535, 3.349, 7.064], [4.111, 5.93, 5.761], [7.88, 3.965, 10.204], [6.579, 3.515, 7.541], [0.369, 9.368, 13.174], [0.606, 1.236, 9.691], [3.871, 5.143, 11.601], [0.538, 0.038, 14.336], [8.446, 8.768, 9.712], [4.159, 5.885, 7.385], [8.142, 3.76, 7.263], [2.794, 3.078, 8.633], [10.31, 1.966, 12.319], [2.486, 4.328, 11.31], [10.04, 4.816, 12.343], [8.94, 2.442, 6.662], [2.239, 0.499, 5.948], [9.228, 8.556, 6.605], [8.087, 7.658, 5.836], [5.133, 6.892, 8.228], [8.111, 5.044, 6.238], [3.501, 2.99, 5.799], [4.367, 2.756, 8.832], [4.866, 2.257, 6.289], [0.214, 2.373, 10.801], [2.849, 6.98, 5.442], [1.082, 5.005, 11.816], [3.508, 9.333, 8.123], [3.264, 0.193, 7.229], [6.653, 6.576, 7.78], [2.259, 8.384, 7.66], [7.279, 7.818, 10.307], [2.746, 2.956, 12.074], [2.788, 9.99, 17.91], [4.418, 10.111, 11.036], [0.204, 7.961, 6.148], [2.366, 4.222, 9.678], [7.645, 2.353, 10.419], [6.056, 6.445, 12.141], [5.158, 8.794, 11.594], [1.037, 1.326, 13.328], [8.663, 4.085, 8.774], [6.873, 1.01, 9.928], [3.643, 9.766, 9.651], [8.874, 4.762, 11.207], [5.277, 5.61, 10.975], [1.946, 1.744, 9.004], [9.384, 0.63, 12.114], [9.102, 10.183, 6.353], [2.8, 1.732, 5.017], [9.939, 0.973, 8.582], [10.276, 7.98, 23.556], [3.849, 7.436, 17.628], [0.943, 4.566, 18.018], [6.776, 2.732, 23.559], [4.749, 0.451, 16.798], [1.529, 4.025, 23.931], [3.276, 1.257, 22.169], [9.039, 8.377, 15.147], [10.275, 9.231, 21.973], [3.276, 2.731, 23.557], [6.842, 4.508, 16.539], [10.136, 3.955, 19.845], [3.929, 8.822, 15.275], [9.95, 6.49, 15.31], [8.526, 1.586, 23.983], [3.276, 6.508, 22.171], [6.777, 6.507, 22.171], [8.525, 9.275, 23.931], [8.527, 5.395, 22.458], [4.89, 10.457, 20.164], [10.277, 6.509, 22.167], [1.525, 1.584, 23.981], [3.308, 9.116, 19.742], [10.425, 4.438, 15.495], [5.017, 7.938, 19.952], [1.366, 0.897, 18.349], [3.276, 7.981, 23.558], [5.026, 1.585, 23.982], [1.224, 6.804, 16.126], [1.794, 7.771, 19.627], [10.276, 1.258, 22.17], [7.552, 2.946, 15.268], [8.308, 5.994, 16.43], [5.027, 6.835, 23.983], [1.794, 6.497, 17.991], [6.775, 9.23, 21.974], [10.275, 3.982, 21.976], [6.188, 3.037, 17.863], [6.813, 9.186, 19.793], [10.34, 8.821, 19.846], [6.778, 7.98, 23.558], [8.506, 7.922, 20.126], [6.92, 0.414, 18.709], [5.022, 4.026, 23.931], [8.523, 4.027, 23.933], [1.489, 4.785, 20.391], [6.776, 1.258, 22.171], [5.002, 5.155, 20.39], [8.529, 6.834, 23.983], [5.026, 0.144, 22.458], [8.651, 10.334, 20.409], [6.399, 7.936, 15.297], [3.276, 3.981, 21.973], [5.145, 1.372, 18.585], [6.724, 3.871, 19.826], [1.525, 0.145, 22.456], [8.493, 5.241, 20.214], [5.026, 5.395, 22.458], [5.026, 9.275, 23.931], [8.525, 0.146, 22.458], [6.776, 3.98, 21.975], [6.999, 8.099, 18.119], [8.288, 6.67, 18.535], [1.524, 9.275, 23.929], [9.855, 3.314, 13.035], [7.108, 0.049, 15.169], [3.276, 9.229, 21.974], [10.276, 2.731, 23.559], [3.321, 3.815, 19.891], [1.525, 5.395, 22.458], [1.525, 6.835, 23.983], [5.12, 2.677, 20.171], [6.364, 4.558, 10.379], [3.449, 10.319, 15.882], [5.344, 5.548, 15.874], [0.162, 2.122, 19.422], [0.797, 2.116, 16.77], [6.531, 5.482, 18.406], [10.253, 7.128, 18.394], [3.397, 5.206, 18.472], [9.028, 3.945, 17.844], [10.497, 3.622, 16.928], [8.758, 1.105, 19.065], [2.941, 1.492, 13.026], [3.045, 2.132, 18.773], [1.519, 10.207, 15.534], [7.524, 8.906, 14.627], [9.632, 0.76, 14.781], [1.598, 10.324, 20.276], [10.2, 10.173, 18.394], [4.868, 6.391, 18.925], [8.194, 1.384, 15.573], [4.79, 7.298, 16.05], [3.555, 1.06, 14.681], [8.618, 1.425, 17.138], [8.304, 2.66, 20.004]]}, "structure_after_r2SCAN": {"cell_angstrom": [10.5, 10.5, 29.0], "elements": "O O Si O O O O O O O Si O O O Si Si O O Si Si O O Si Si O O Si O Si Si O Si Si Si Si Si O Si Si O Si O Si O O O O O Si O O O O O O Si O O O O O O O Si O O Si O O O O O Hf O O Hf O O O O O Hf Hf Hf O Hf O O O O Hf O O O Hf O O Hf Hf O O O O O O O Hf O O O Hf Hf Hf O O O O O O O O Hf O O O Hf Hf Hf O Hf O Hf O O Hf O O O O Hf Hf Hf O O O V O O O O O O O V Ga Ga O O V O O O Ga V Ga O O O", "tags": "010111010010110100001001011111000111000000000101000011110111110111111000211212212211112222212211112211211212211121122121221121121222211211221221111111111111111111111111", "positions_angstrom": [[8.918, 8.432, 8.196], [3.343, -0.043, 12.102], [9.775, 1.052, 6.962], [7.834, 10.203, 9.875], [9.615, 8.56, 10.825], [5.579, 0.717, 10.881], [4.837, 8.443, 7.794], [9.685, 5.851, 13.433], [6.283, 1.078, 8.409], [0.777, 1.049, 6.374], [6.494, 7.846, 11.688], [5.702, 6.305, 5.365], [0.872, 10.36, 10.572], [4.843, 6.561, 9.76], [7.134, 6.383, 6.237], [10.314, 9.734, 11.654], [3.78, 4.45, 5.11], [2.109, 9.531, 5.25], [1.842, 8.138, 6.091], [5.511, 2.351, 7.764], [7.423, 8.505, 12.862], [2.535, 3.349, 7.064], [4.111, 5.93, 5.761], [7.869, 3.92, 10.195], [6.579, 3.515, 7.541], [0.361, 9.285, 13.135], [0.618, 1.208, 9.687], [3.853, 5.06, 11.594], [0.446, -0.075, 14.33], [8.438, 8.72, 9.708], [4.159, 5.885, 7.385], [8.142, 3.76, 7.263], [2.794, 3.078, 8.633], [10.269, 1.875, 12.316], [2.467, 4.235, 11.335], [10.003, 4.71, 12.353], [8.94, 2.442, 6.662], [2.239, 0.499, 5.948], [9.228, 8.556, 6.605], [8.087, 7.658, 5.836], [5.133, 6.892, 8.228], [8.111, 5.044, 6.238], [3.501, 2.99, 5.799], [4.367, 2.756, 8.832], [4.866, 2.257, 6.289], [0.22, 2.316, 10.821], [2.849, 6.98, 5.442], [1.061, 4.882, 11.868], [3.508, 9.333, 8.123], [3.264, 0.193, 7.229], [6.653, 6.576, 7.78], [2.259, 8.384, 7.66], [7.305, 7.72, 10.281], [2.755, 2.851, 12.074], [2.648, 9.702, 17.914], [4.424, 10.071, 11.028], [0.204, 7.961, 6.148], [2.338, 4.187, 9.699], [7.658, 2.306, 10.41], [6.027, 6.367, 12.115], [5.188, 8.741, 11.512], [0.971, 1.244, 13.361], [8.663, 4.085, 8.774], [6.86, 0.974, 9.931], [3.631, 9.764, 9.646], [8.855, 4.705, 11.204], [5.25, 5.533, 10.953], [1.95, 1.734, 8.996], [9.367, 0.54, 12.061], [9.102, 10.183, 6.353], [2.8, 1.732, 5.017], [9.939, 0.973, 8.582], [9.996, 7.583, 23.528], [3.617, 7.057, 17.549], [0.638, 4.258, 18.003], [6.496, 2.336, 23.53], [4.617, 0.103, 16.751], [1.249, 3.629, 23.902], [2.996, 0.86, 22.141], [8.866, 8.12, 15.196], [9.994, 8.835, 21.944], [2.996, 2.334, 23.528], [6.599, 4.173, 16.519], [9.848, 3.567, 19.83], [3.717, 8.529, 15.233], [9.729, 6.209, 15.363], [8.246, 1.19, 23.955], [2.996, 6.111, 22.143], [6.497, 6.11, 22.142], [8.244, 8.879, 23.902], [8.246, 4.998, 22.43], [4.624, 10.101, 20.165], [9.997, 6.113, 22.139], [1.245, 1.188, 23.953], [3.045, 8.78, 19.746], [10.162, 4.146, 15.488], [4.738, 7.578, 19.904], [1.103, 0.516, 18.258], [2.996, 7.584, 23.53], [4.746, 1.188, 23.954], [1.009, 6.506, 16.114], [1.545, 7.424, 19.581], [9.995, 0.862, 22.142], [7.37, 2.65, 15.242], [8.048, 5.674, 16.407], [4.747, 6.438, 23.954], [1.561, 6.157, 17.963], [6.495, 8.834, 21.946], [9.995, 3.585, 21.948], [5.901, 2.684, 17.841], [6.539, 8.826, 19.758], [10.079, 8.46, 19.808], [6.497, 7.583, 23.529], [8.23, 7.563, 20.097], [6.639, 0.077, 18.717], [4.742, 3.629, 23.903], [8.242, 3.63, 23.904], [1.211, 4.396, 20.361], [6.496, 0.861, 22.143], [4.725, 4.796, 20.351], [8.248, 6.438, 23.955], [4.746, -0.252, 22.43], [8.414, 9.963, 20.359], [6.207, 7.651, 15.202], [2.996, 3.584, 21.944], [4.852, 1.026, 18.587], [6.447, 3.507, 19.798], [1.245, -0.252, 22.427], [8.227, 4.866, 20.18], [4.746, 4.998, 22.43], [4.745, 8.878, 23.903], [8.244, -0.251, 22.429], [6.496, 3.583, 21.946], [6.72, 7.745, 18.088], [8.027, 6.321, 18.519], [1.244, 8.879, 23.9], [9.771, 3.208, 13.017], [6.923, -0.214, 15.066], [2.996, 8.833, 21.945], [9.996, 2.334, 23.53], [3.038, 3.457, 19.867], [1.245, 4.999, 22.43], [1.245, 6.438, 23.955], [4.846, 2.319, 20.156], [6.345, 4.491, 10.354], [3.315, 10.055, 15.833], [5.148, 5.244, 15.813], [-0.137, 1.753, 19.316], [0.528, 1.813, 16.734], [6.276, 5.131, 18.383], [9.989, 6.776, 18.359], [3.12, 4.844, 18.443], [8.714, 3.582, 17.795], [10.213, 3.307, 16.914], [8.488, 0.747, 19.033], [2.879, 1.376, 13.035], [2.753, 1.792, 18.747], [1.365, 10.05, 15.574], [7.372, 8.635, 14.614], [9.489, 0.558, 14.718], [1.307, 9.97, 20.228], [9.972, 9.767, 18.319], [4.602, 6.031, 18.876], [8.011, 1.091, 15.518], [4.597, 6.998, 15.99], [3.434, 0.851, 14.684], [8.371, 1.033, 17.099], [8.027, 2.296, 19.988]]}, "run_times": ["melt and quench of 2 cells with the learned potential PET-MAD, 64 runs (168 atoms): 2,579 to 6,578 s each on 4 vCPUs (AMD EPYC, Intel Xeon).", "r²SCAN relaxation, 128 runs (168 atoms): 126 to 1,663 s each on 16 vCPUs (AMD EPYC, Intel Xeon).", "HSE06 single point, 4 runs (168 atoms): 616 to 1,709 s each on 16 vCPUs (AMD EPYC, Intel Xeon)."]}